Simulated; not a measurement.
{"formula": "MnSb2O6", "space_group": "P-31m", "property": "Bader charges", "method": {"name": "r²SCAN+U (U = 1.7 eV on Mn), with Bader's analysis of the density", "program": "our DFT code", "known_error": "In our tests on over 100 crystals, our DFT code's and VASP's mean charges of an element differed by 0.01 e in the median, and by about 0.3 e at most, in perchlorates, where our DFT code's match a calculation with all the electrons."}, "notes": ["A Bader charge is not an oxidation state: in a salt it's usually smaller, and in an alloy it also counts how the atoms share the space.", "Our own script averages the atoms' charges, and gives any maximum of the density on a bond between two like atoms of a non-metal or metalloid to those atoms.", "The values leave out spin–orbit coupling.", "The remaining notes are on the crystal's structure and ground state.", "A real form can lie above another if it is made at high pressure or temperature. DFT can also misrank two forms, as r²SCAN puts rutile above anatase, and hcp Co above bcc.", "In our tests on oxides of divalent Mn or Ni, the gap in r²SCAN with a U was mostly too narrow, by up to 1.8 eV.", "r²SCAN+U can choose the wrong magnetic order, or give one to a crystal that really has none."], "caution": "The crystal's structure or ground state is in some doubt; see the notes after the results.", "structure": {"cell": {"a": 5.219, "c": 4.66}, "sites": [["Mn", "1a", 0, 0, 0], ["Sb", "2d", "1/3", "2/3", 0.5], ["O", "6k", 0.3576, 0, 0.2698]], "relaxed_in": "r²SCAN+U (U = 1.7 eV on Mn)", "starting_structure": "a measured one from the Crystallography Open Database"}, "values": {"mean_charges_e": {"Mn": 1.63, "Sb": 3.05, "O": -1.29}, "mean_basin_volumes_Å3": {"Mn": 10.7, "Sb": 9.0, "O": 13.5}}, "ground_state": {"method": "r²SCAN+U", "program": "our DFT code", "energy_above_hull_meV_per_atom": 27, "magnetic_order": "antiferromagnetic"}, "notes_on_the_results": {"notes": ["The remaining notes are on the crystal's structure and ground state.", "The crystal lies 27 meV per atom above another structure of this formula, a measured one (COD 1530956) in space group P321.", "In rougher runs, whose k-points may differ, another magnetic order has nearly the lowest one's energy, and a gap in r²SCAN+U that is about 0.3 eV narrower."]}, "run_times": {"this_property": ["Our DFT code, r²SCAN+U single point with Bader charges (18 atoms, 196 k-points, spin-polarised): 18 s on 16 vCPUs (AMD EPYC)."]}}